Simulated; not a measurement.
{"formula": "Nb4Zn", "space_group": "C2/m", "property": "plasma frequency and Fermi velocity", "method": {"name": "r²SCAN", "program": "The DFT code and BoltzTraP2 26.3.1", "known_error": "In our tests on 28 metals, its plasma frequencies missed the measured ones by 13% in the median and were mostly too high, most of all in the magnets Fe and FeSn, at 1.7 and 2.6 times the measured."}, "notes": ["BoltzTraP2 interpolated the bands from 13994 irreducible k-points. The sums over the Fermi surface are at 300 K, without spin–orbit coupling. The plasma frequency is Drude's, unscreened. All electrons are taken to have one mean free path λ, which isn't calculated. Correlations that make electrons heavier are left out."], "values": {"plasma_frequency_eV": 4.61, "rms_fermi_velocity_1e5_m_per_s": 3.82, "resistivity_times_mean_free_path_1e-16_ohm_m2": 9.75, "lowest_plasma_frequency_eV": 4.11, "highest_plasma_frequency_eV": 5.43, "resistivity_times_mean_free_path_along_best_axis_1e-16_ohm_m2": 7.1, "resistivity_times_mean_free_path_along_worst_axis_1e-16_ohm_m2": 12.6}, "structure": {"cell": {"a": 13.612, "b": 4.718, "c": 2.726, "beta": 97.06}, "sites": [["Nb", "4i", 0.2021, 0, 0.8157], ["Nb", "4i", 0.4015, 0, 0.5961], ["Zn", "2a", 0, 0, 0]], "relaxed_in": "r²SCAN", "starting_structure": "a calculated one from the Alexandria database"}, "ground_state": {"method": "r²SCAN", "program": "dft", "energy_above_hull_meV_per_atom": 100, "magnetic_order": "none"}, "notes_on_the_results": {"notes": ["The plasma frequency is 5.43 eV along c, 4.17 normal to the bc plane and 4.11 along b, with a root mean square of 4.61. On their own k-mesh, these sums have 0.97 states per eV and atom at the Fermi level.", "The resistivity times λ is 7.10 × 10⁻¹⁶ Ω m² along c, 11.4 along b and 12.6 normal to the bc plane, with a harmonic mean of 9.75."]}, "run_times": {"this_property": ["r²SCAN single point with band energies, 5 runs (5 atoms, 540 k-points): from 19 s (bands at 257 k-points) to 29 s (bands at 320 k-points) on 4 vCPUs (Intel Xeon), summing to 2.0 min.", "r²SCAN single point with band energies, 10 runs (5 atoms, 540 k-points): from 7 s (bands at 651 k-points) to 41 s (bands at 2,332 k-points) on 16 vCPUs, summing to 2.6 min.", "BoltzTraP2, band interpolation and Boltzmann transport, 3 runs (5 atoms, 5 bands): from 7 s (257 irreducible k-points) to 20 s (1,796 irreducible k-points) on 4 vCPUs (AMD EPYC), summing to 35 s.", "BoltzTraP2, band interpolation and Boltzmann transport, 2 runs (5 atoms, 5 bands): 67 s (4,941 irreducible k-points) and 13 min (13,994 irreducible k-points) on 32 vCPUs (AMD EPYC).", "Together these used 8.3 vCPU-hours."]}}